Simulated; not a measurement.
{"series": "A free film of cubic (Fm-3m) ZrO2 with (110) faces, 8 layers of cations thick, at its crystal's own lattice, with n × (H2O taken up) on each face of the cell", "what_changes": "the number n", "about": "These values are gathered from the members' own records, and the series may have further members that aren't given here. A pair of members is compared in the methods that have both. The methods disagree on it if two put it in opposite orders, each by more than any stated margin, and it's otherwise too close to tell if one is within that margin. Signs are counted likewise. A percentage is null where the mean size is within the margin. Agreement between methods doesn't show that they're right.", "quantities": [{"quantity": "the film's energy over the compound's usual crystal, against free H2O at 0 K, in meV per cation", "methods_and_checks": ["Single points, in VASP unless another code is named, on r²SCAN+rVV10 structures that the learned potential PET-MAD searched, at 0 K with static nuclei. One-shot HSE06 is HSE06's energy and levels on r²SCAN+rVV10's orbitals, without self-consistency. r²SCAN+rVV10's adsorption energies of water, with no vibrations, against 10 heats measured on oxides' powders: 39% off on average (our mark is 25%), and 10 are too large in size; the changes between them are 59% off (mark 50%), and 26 of 33 go the right way. This missed our marks. r²SCAN+rVV10's adsorption energies of water and ammonia, with no vibrations, against 6 from thermal desorption off single faces of TiO2 and MgO: 24% off on average (our mark is 25%), and 5 are too large in size; the changes between them are 40% off (mark 50%), and 6 of 6 go the right way. This met our marks. r²SCAN+rVV10's surface energies with water, against 7 measured on powders: 62% off on average (our mark is 25%), and 0 are too large in size; the changes between them are 92% off (mark 50%), and 13 of 17 go the right way. This missed our marks. A search with twice the effort, from another seed, found a lower form, by over 0.02 J/m², in 3 of 34 films with an ending or moved ions that keep their phase. The largest gain was 0.09 J/m², or 8% of their mean surface energy. The records give the forms so found, but a film with no such start may have missed as much."], "members": [{"member": "n = 2", "note": "It has left its phase, as it was cut, and its middle fits the polar orthorhombic (Pca2₁) crystal.", "r²SCAN+rVV10": 114.7, "r²SCAN": 98.5, "PBEsol": 74.4, "LDA": 22.9, "one-shot HSE06": 107.0}, {"member": "n = 3", "note": "It has left its phase, as it was cut, and its middle fits the polar orthorhombic (Pca2₁) crystal. Some of its molecules are on no cation, and its levels depend on how those are turned, so they aren't compared.", "r²SCAN+rVV10": -22.9, "r²SCAN": -21.0, "PBEsol": -36.8, "LDA": -136.1, "one-shot HSE06": 9.8}], "agreement": {"margin": 3.0, "all methods": {"on_each_member's_sign": {"agree": 1, "disagree": 1}, "on_each_pair's_order": {"agree": 1, "disagree": 0}}, "r²SCAN against r²SCAN+rVV10": {"on_each_member's_sign": {"agree": 2, "disagree": 0}, "on_each_pair's_order": {"agree": 1, "disagree": 0}, "mean_difference": -7.15, "mean_absolute_difference_as_percent_of_the_mean_size": 13.2, "mean_absolute_difference_in_changes_between_members_as_percent_of_their_mean_size": 13.2}, "PBEsol against r²SCAN+rVV10": {"on_each_member's_sign": {"agree": 2, "disagree": 0}, "on_each_pair's_order": {"agree": 1, "disagree": 0}, "mean_difference": -27.1, "mean_absolute_difference_as_percent_of_the_mean_size": 39.4, "mean_absolute_difference_in_changes_between_members_as_percent_of_their_mean_size": 19.2}, "LDA against r²SCAN+rVV10": {"on_each_member's_sign": {"agree": 2, "disagree": 0}, "on_each_pair's_order": {"agree": 1, "disagree": 0}, "mean_difference": -102.0, "mean_absolute_difference_as_percent_of_the_mean_size": 149.0, "mean_absolute_difference_in_changes_between_members_as_percent_of_their_mean_size": 15.6}, "one-shot HSE06 against r²SCAN+rVV10": {"on_each_member's_sign": {"agree": 1, "disagree": 1}, "on_each_pair's_order": {"agree": 1, "disagree": 0}, "mean_difference": 12.5, "mean_absolute_difference_as_percent_of_the_mean_size": 29.4, "mean_absolute_difference_in_changes_between_members_as_percent_of_their_mean_size": 29.4}}}]}